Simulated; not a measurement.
{"material": "amorphous Si₅₇Ca₄₃ oxynitride with 31% N", "nominal_atomic_percent": {"Ca": 18.23, "N": 17.86, "O": 39.75, "Si": 24.16}, "how_its_cells_were_made": "The learned potential PET-MAD-S 1.6 cooled 6 melts of about 101 atoms (starting temperature 3600 to 4200 K) at 78 to 92 K/ps, with its pressure corrected to DFT's, to 45% of their starting temperature, and then to 300 K in a few ps. VASP, in r²SCAN+rVV10 without spin, then relaxed each glass's atoms and volume at 0 K. Springs kept the hot anions from pairing. So fast a quench leaves more disorder than a real glass has, and the composition may really crystallise or unmix.", "cell": "Number 3 of 6. One cell's values scatter about the glass's.", "atoms_in_the_cell": {"Ca": 18, "N": 18, "O": 41, "Si": 25}, "structure": {"method": "A learned potential's quench, last relaxed in r²SCAN+rVV10 by our DFT code.", "cubic_cell_side_angstrom": 11.041, "positions_angstrom": {"Ca": [[2.58, 6.14, 9.78], [11.0, 8.16, 0.57], [1.09, 3.13, 4.91], [10.55, 3.57, 10.0], [10.37, 6.79, 3.39], [7.75, 10.3, 5.41], [0.05, 10.55, 2.86], [4.72, 4.18, 5.97], [2.75, 4.56, 2.51], [5.44, 9.84, 2.43], [8.45, 8.79, 9.06], [2.08, 1.8, 0.55], [3.68, 1.01, 7.5], [8.25, 5.81, 0.04], [0.07, 0.88, 7.68], [5.36, 8.2, 7.5], [5.38, 3.16, 9.38], [6.27, 7.25, 4.4]], "N": [[8.47, 6.1, 4.69], [9.26, 5.27, 8.9], [5.59, 9.48, 4.79], [7.32, 1.94, 1.54], [4.62, 1.69, 0.3], [4.13, 9.81, 10.99], [9.75, 3.43, 1.2], [3.73, 9.77, 6.98], [8.64, 3.26, 3.88], [2.79, 0.48, 9.67], [7.71, 4.14, 6.56], [5.48, 0.68, 8.99], [10.4, 9.95, 9.62], [1.15, 10.56, 0.63], [0.91, 4.95, 8.5], [0.86, 9.72, 7.3], [7.43, 4.75, 1.86], [2.55, 9.28, 4.8]], "O": [[1.04, 8.25, 2.74], [2.17, 7.44, 6.81], [3.49, 4.15, 8.49], [9.63, 8.82, 2.39], [3.51, 3.14, 4.33], [4.98, 6.0, 2.71], [9.28, 0.47, 3.92], [3.73, 8.22, 2.59], [1.29, 3.96, 0.73], [3.04, 6.21, 0.96], [10.85, 7.47, 8.88], [10.56, 5.99, 1.18], [4.94, 1.17, 2.92], [10.38, 2.05, 5.75], [7.75, 1.57, 5.71], [2.39, 4.88, 6.19], [6.64, 4.96, 9.05], [2.43, 6.6, 4.24], [1.77, 8.73, 9.83], [0.53, 4.58, 3.17], [7.49, 10.26, 1.47], [3.75, 0.63, 5.1], [7.72, 2.04, 8.34], [5.37, 7.53, 0.6], [1.76, 2.57, 7.16], [4.17, 7.5, 9.29], [9.74, 0.41, 0.93], [8.54, 8.03, 0.24], [2.17, 1.45, 2.99], [6.31, 8.83, 9.51], [5.56, 2.49, 6.97], [10.32, 6.33, 6.6], [8.96, 8.52, 5.76], [7.88, 0.38, 10.26], [0.08, 1.49, 9.96], [7.04, 8.1, 2.58], [4.5, 6.48, 5.93], [6.29, 4.56, 4.3], [7.72, 6.76, 7.27], [5.04, 3.56, 2.06], [7.69, 10.5, 7.74]], "Si": [[2.38, 8.15, 3.57], [4.25, 7.0, 1.61], [5.55, 2.04, 1.62], [10.64, 5.96, 8.18], [8.35, 3.34, 2.11], [2.41, 10.11, 10.55], [2.22, 9.1, 6.56], [10.84, 0.09, 10.74], [4.99, 8.44, 10.3], [7.82, 5.21, 8.0], [8.89, 6.98, 6.05], [4.12, 10.02, 5.33], [4.42, 0.39, 10.24], [3.56, 1.6, 3.8], [8.19, 8.73, 1.67], [0.47, 9.02, 8.77], [9.12, 1.83, 4.75], [2.08, 4.07, 7.69], [11.02, 4.46, 1.62], [7.93, 4.53, 4.85], [2.9, 6.41, 5.82], [7.12, 0.51, 8.81], [8.11, 0.58, 0.8], [6.02, 4.72, 2.67], [7.17, 2.54, 6.89]]}}, "density": {"method": "The volume that VASP's r²SCAN+rVV10 gave after the learned potential's quench.", "known_error": "It was 4% from the measured density (root mean square) in 45 oxide glasses and dense films.", "g_per_cm3": 2.88}, "thermal_conductivity": {"method": "Calculated by the harmonic theory of Allen and Feldman, in r²SCAN+rVV10 without spin, by our plane-wave PAW DFT code. That relaxed the cell's atoms again at its volume, to 0.003 eV/Å, and found its force constants by perturbation theory, at 500 eV and Γ. They were interpolated to 4×4×4 wavevectors, with the long-ranged forces of the Born charges. A mode's diffusivity sums its couplings to the others by the heat flux, and we gave that sum's delta function a Gaussian's standard deviation of 1.3 meV, which is four spacings of the lower half of the modes. The modes have Bose–Einstein statistics, and the structure is frozen at every temperature. Anharmonicity, the long free paths of sound waves, any electrons' heat and a film's interfaces are left out.", "known_error": "It usually reads low, and it failed its check on films. For about 55 bulk oxide glasses at room temperature, it gave a median 0.8 of the measured value, and 0.65 to 1.1 for eight in ten. About a quarter of those were measured as diffusivities, which we multiplied by our own heat capacities. For 19 oxide and nitride films the median was 0.8 too, but that range was 0.5 to 1.6, and it predicted the changes between one laboratory's films no better than assuming none. In–Zn and In–Ga–Zn oxides read 0.45 to 0.75, and no oxide of Hf or Zr could be checked. Other temperatures are nearly unchecked, and the cold values can be much lower still, as Si₃N₄'s was at 100 K.", "at_300_k_w_per_m_k": 0.893, "along_x_y_and_z_at_300_k_w_per_m_k": [0.884, 0.942, 0.854], "by_temperature_w_per_m_k": {"100 K": 0.459, "150 K": 0.637, "200 K": 0.754, "250 K": 0.835, "300 K": 0.893, "400 K": 0.971, "500 K": 1.02, "600 K": 1.05}}, "dielectric_response": {"method": "Perturbation theory in r²SCAN+rVV10 by our DFT code, on a shifted 2×2×2 mesh, with the ions' part from the harmonic modes at Γ. One soft mode can dominate that part in a cell.", "known_error": "These weren't themselves checked against measurements. In 356 oxide cells both constants were a median 2% above those of a method in VASP, whose static constant erred by about 25% against measured oxides. That one was 1.6 to 1.8 times too high for five of nine films with much La or Zr, and only 0.4 to 0.6 of the four highest measured constants, those of Nb₂O₅, SrTa₂O₆, LaLuO₃ and a bismuth borate.", "electronic_dielectric_constant": 3.08, "static_dielectric_constant": 9.79, "mean_born_charges_e": {"Ca": 2.37, "N": -2.22, "O": -1.9, "Si": 3.01}}, "run_times": ["r²SCAN+rVV10 relaxation, perturbation theory with a field and Allen–Feldman sums in our DFT code (102 atoms): 469 s on 16 vCPUs (AMD EPYC)."]}